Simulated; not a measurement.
{"formula": "Re3As7", "space_group": "Im-3m", "property": "dilute substitutional solute", "of": {"solute": "Sn"}, "method": {"name": "r²SCAN supercell, relaxed in a fixed cell and corrected for its strain", "program": "dft", "known_error": "In pure non-magnetic metals, plain r²SCAN missed 22 measured heats of solution by 0.13 eV on average and up to 0.5, 32 changes of volume by 0.6 Å³ and up to 3.8, with transition metals' the worst, and 18 bindings with a vacancy by 0.07 eV and up to 0.2, and all three heats at saturation were 0.3 to 0.7 eV too high; no compound was checked."}, "notes": ["One atom of Sn took the place of one of As or Re in a supercell of 80 atoms that repeats every 12.4 Å, and the atoms were relaxed in the fixed cell. Each of three unlike sites was calculated.", "An element's sites are numbered in the order in which the structure lists them.", "The values leave out spin–orbit coupling."], "structure": {"cell": {"a": 8.794}, "sites": [["Re", "12e", 0.3407, 0, 0], ["As", "12d", 0.25, 0, 0.5], ["As", "16f", 0.1659, 0.1659, 0.1659]], "relaxed_in": "r²SCAN", "starting_structure": "a measured one from the Crystallography Open Database"}, "values": {"replaces": "As", "site": ["As", "16f", 0.1659, 0.1659, 0.1659], "heat_of_solution_from_its_element_eV": -0.19, "chemical_potential_of_the_replaced_atom_for_that_heat_from_its_element_eV": 0.0, "heat_of_solution_at_saturation_eV": -0.03, "change_of_volume_Å3_per_solute_atom": 4.8}, "ground_state": {"method": "r²SCAN", "program": "dft", "energy_above_hull_meV_per_atom": 29, "magnetic_order": "none"}, "notes_on_the_results": {"notes": ["Its heat of solution on As2 is −0.19 eV, counted from grey Sn (space group Fd-3m), so dissolving it gives off heat. By these energies the host lies above a mixture of other phases, and so can't grow in equilibrium. The conditions that those would set stand in for its growth, with a chemical potential, counted from the element at 0 K, of 0.00 eV for As. The heat would be −0.13 eV on As1 and 2.28 eV on Re. At saturation the heat on As2 is −0.03 eV, with chemical potentials, counted from the elements at 0 K, of −0.16 eV for Sn and 0.00 eV for As, in equilibrium with elemental As and solid SnAs₃ (structure by analogy). That heat depends on how stable solid SnAs₃ really is, for which only a predicted structure was used. With little or no cost even then, it may dissolve far beyond the dilute limit, or form a compound that isn't listed. The host lies 29 meV per atom above its competing phases of other formulas, and is taken as level with them for the chemical potentials, which is a convention: setting them by the host and some of those phases could move a heat by many times that much. r²SCAN puts grey tin about 0.1 eV too low beside the metal, which raises a heat that is counted from it.", "With the Sn on As2, relaxing moves the nearest atoms: 4 As by between 0.03 Å inwards and 0.15 Å outwards; 3 Re by 0.10 Å outwards. The Sn ends 0.10 Å off the site, and as nearest neighbours has 4 As at 2.60 to 2.95 Å and 3 Re at 2.71 Å. By the cell's stress and the host's bulk modulus, each atom of Sn would swell the crystal by 4.8 Å³, or 28% of a mean atom's volume. This state has no moments, and no run started with one on the solute.", "On As1 the Sn would change the volume by +3.8 Å³, and has 4 Re at 2.71 Å and 4 As at 3.12 Å. On Re it would change the volume by +15.3 Å³, and has 8 As at 2.65 to 2.78 Å and 1 Re at 3.15 Å.", "No site between the atoms was calculated. Each cell was relaxed again after the Sn had been pushed 0.3 Å off its place, so that no symmetry could hold it. That gained no more than 0.02 eV. A lower form may still have been missed. Zero-point motion and the entropy of vibrations are left out."]}, "run_times": {"this_property": ["Choice of a supercell: 2 s on 16 vCPUs (AMD EPYC).", "r²SCAN single point, 9 runs: from 11 s (20 atoms, 500 k-points) to 4.2 min (80 atoms, 5×5×5 k-mesh) on 16 vCPUs (Intel Xeon), summing to 13 min.", "r²SCAN relaxation in a fixed cell, 9 runs (80 atoms, 16 k-points): from 42 s (4 steps) to 3.9 min (6 steps) on 16 vCPUs (Intel Xeon), summing to 16 min.", "Together these used 7.7 vCPU-hours.", "Its runs, timed or not, include those on the perfect crystal, but not any shared ones behind its elements' energies and its competing phases."]}}